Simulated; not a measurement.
{"series": "HF* → F* + H* on tetragonal WSi₂(112)", "what_changes": "the layer that covers the face", "about": "These values are gathered from the members' own records, and the series may have further members that aren't given here. A pair of members is compared in the methods that have both. The methods disagree on it if two put it in opposite orders, each by more than any stated margin, and it's otherwise too close to tell if one is within that margin. Signs are counted likewise. A percentage is null where the mean size is within the margin. Agreement between methods doesn't show that they're right.", "quantities": [{"quantity": "the top above the free molecule, in eV", "methods_and_checks": ["Plane-wave PAW DFT. rev-vdW-DF2 made the structures and vibrations, from starts that learned potentials proposed, and r²SCAN+rVV10, optB88-vdW and RPBE are single points on those structures. optB88-vdW is close kin to rev-vdW-DF2, so their agreement shows little. RPBE has no dispersion, so it binds large fragments too weakly, to the slab and to each other. A star marks what is adsorbed. Energies are electronic, with no zero-point energy unless they say so. PET-MAD ran with D3 dispersion. A covered cell keeps its whole layer, and no barrier to getting through that is counted. Against 15 barriers of small molecules on Ru, Rh, Ir and NiAl, derived from measurements (three are those of functionals that match molecular beams, one of them RPBE), the mean absolute error was 0.41 eV (46% of the mean size) in rev-vdW-DF2, 0.50 (55%) in r²SCAN+rVV10, 0.35 (39%) in optB88-vdW and 0.16 (18%) in RPBE. On average rev-vdW-DF2 put the 7 from the gas 0.56 eV (77%) too low, the 5 splittings on the surface 0.29 eV (31%) too low and the 3 recombinations 0.28 eV (22%) too high. In rev-vdW-DF2, 29 differences between them of over 0.2 eV (0.87 on average) were 58% off, and 86% had the right sign. So rev-vdW-DF2 missed our pass mark (0.2 eV and 25%, with differences under 50% off and 85% right in sign). RPBE met it. Trends between faces are barely tested. No measured case had a halogen, a precursor or a large ligand, or was on Mo or a silicide. That check is of clean faces. Among spectators only two values were checked, water's binding among O on Ru and CO's barrier to burning among O on Rh (with 0.44 of a layer, against the measured 0.5), and the mean absolute error was 0.18 eV (20% of the mean size) in rev-vdW-DF2, 0.33 (37%) in r²SCAN+rVV10, 0.18 (21%) in optB88-vdW and 0.27 (30%) in RPBE. These are too few for a pass."], "members": [{"member": "none", "rev-vdW-DF2": 0.08, "r²SCAN+rVV10": -0.01, "optB88-vdW": 0.11, "RPBE": 0.41}, {"member": "F*, 15 in the cell, or 12.1 a nm²", "note": "The saddle's mode hardly changes the reacting F–H distance, so it's mainly another motion, such as a turn, a slide or an approach to the slab. Its own record lists doubts. ", "r²SCAN+rVV10": -0.11, "optB88-vdW": -0.23, "RPBE": 0.37}, {"member": "F*, 21 in the cell, or 16.9 a nm²", "note": "Its own record lists doubts. ", "r²SCAN+rVV10": 0.41, "optB88-vdW": 0.73, "RPBE": 1.44}]}]}